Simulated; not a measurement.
{"material": "amorphous SiO₂/largely crystalline HfO₂ with an oxide layer of 50% Be and 50% Mg, at 10.9×10¹⁴ cations/cm²", "family": "thinner and thicker dipole layers between amorphous silica and largely crystalline hafnia", "design": {"dopant": "Be", "codopant": "Mg", "share": 50, "cations": 12}, "added_cations_1e14_per_cm2": {"Be": 5.44, "Mg": 5.44}, "method": "Learned potentials made this structure. NEP89 quenched the two films, and PET-MAD relaxed them, and then, with every mass set to 25 u, melted the middle of the stack at 5000 K, held it at 3200 K for 4.5 ps, cooled it to 1400 K in 9 ps and then to 100 K, and relaxed it. r²SCAN at 500 eV (PAW, Γ point, dipole correction) then relaxed it for up to 12 steps, towards 0.12 eV/Å. Atoms tagged 0 stayed where the potentials put them, and those tagged 2 moved as one body. The undoped stacks' and crystalline oxides' values were calculated beforehand in the DFT code, with the same PAW files. A threshold shift is the vacuum step of a blank, which is the same stack with a layer of HfO₂, less this stack's. The blank's layer has as many cations as this one. What HSE06 adds to the blank is taken from a blank with eight. No cell was tested for whether bonds still join the silica to the hafnia.", "check_against_measurements": "At this dose the method failed its check. With La, Al and Y, mean shifts from the blank were 0.37 V off, where predicting no shift gives 0.29, though the three came out in the measured order. From the stack with no layer, which wasn't the check's zero, they were 0.20 V off. The measured values were interpolated or scaled from other doses, and the other elements and quantities are unchecked at this one. No measured shift was compared for Be. Measured with Mg alone, in other stacks: −0.2 V (Ritzenthaler et al., ICICDT 2015) and −0.5 V (Sato et al., VLSI Symposium 2008), both at unknown doses.", "limits": "There is no silicon channel, gate metal or fixed charge, and the layer was put at the interface by hand. The potentials have no explicit long-range electrostatics. PET-MAD's energies favour large dipoles more than r²SCAN's do, so it probably exaggerates differences between layers. The slab's free faces can set its gap. The melt's height is fixed by an assumed volume for each oxide, which the added thickness mostly repeats.", "note": "This is one small glass. Its step scatters from glass to glass by 0.6 to 1.2 V, depending on the layer, so only the mean of many is a prediction. A state's shares are as the DFT code divides it among the atoms, and another division would give other shares.", "zero_of_the_shifts": "The blank only adds HfO₂ to HfO₂, which should shift nothing, yet its vacuum step lies 0.41 ± 0.05 V from that of the stack with no layer, for an unknown cause. So the zero of these shifts is unsure by about that much, and those from the blank were mostly more negative than the measured ones. This layer's mean shift is negative from the blank and positive from the stack with no layer, so the calculation doesn't show which way it moves a threshold.", "threshold_shift_of_all_cells_V": {"mean": -0.399, "standard_error": 0.084, "cells": 128, "mean_from_the_stack_with_no_layer": 0.011}, "r2SCAN": {"vacuum_step_hafnia_less_silica_eV": 0.928, "slab_gap_eV": 4.135, "highest_filled_state_shares": {"Si": 0.0, "O": 0.95, "Hf": 0.05, "Be": 0.0, "Mg": 0.0}, "lowest_empty_state_shares": {"Si": 0.09, "O": 0.55, "Hf": 0.31, "Be": 0.01, "Mg": 0.04}, "threshold_shift_V": -1.667, "largest_force_left_eV_per_angstrom": 0.098, "dopants": {"Be": {"effective_coordination_number": 3.5, "oxygen_bond_angstrom": 1.607, "share_of_its_oxygens_on_Si": 0.32, "share_of_its_oxygens_on_Hf": 0.79}, "Mg": {"effective_coordination_number": 4.31, "oxygen_bond_angstrom": 2.004, "share_of_its_oxygens_on_Si": 0.47, "share_of_its_oxygens_on_Hf": 0.53}}, "Si_O_Si_bridges": 41, "oxygens_on_one_Si": 14, "O_O_bonds": 0}, "structure_from_the_learned_potentials": {"cell_angstrom": [10.5, 10.5, 29.0], "elements": "Si O O Si Si Si Si O O Si Si O Si O O O O O O Si O O Si O O O O Si O Si O Si O O O O O O Si O O O Si O Si O Si Si O Si O Si Si O O Si O O O O O O O Si O Si O O O O O O O O O O Hf O O O O O O Hf Hf O Hf Hf Hf Hf O Hf O O Hf Hf Hf O O O O O O Hf Hf O O O O O O O Hf O O Hf O O O O O Hf O Hf O O O O O O O Hf O Hf O Hf Hf O O O Hf O Hf Hf O O O O Be Mg Mg Mg O O Mg Be Mg Mg O O Be O O O Be Be O Be", "tags": "111001111100101010001101100110101000101010111000011100101001101101110101111211211211111112111211211121221121112122111221211122121221121121112211111111111111111111111111", "positions_angstrom": [[9.234, 3.404, 11.882], [4.526, 4.91, 10.253], [3.816, 9.08, 12.519], [3.596, 3.694, 6.473], [5.059, 10.08, 8.293], [6.308, 7.196, 10.876], [0.919, 8.488, 11.693], [6.247, 0.314, 13.005], [10.451, 4.578, 11.317], [3.345, 10.353, 13.656], [6.963, 6.134, 8.06], [6.933, 4.547, 8.351], [9.809, 0.404, 11.149], [4.485, 0.013, 5.083], [4.784, 3.304, 12.706], [4.47, 0.942, 7.597], [10.207, 3.943, 13.463], [0.477, 1.61, 7.74], [4.698, 9.013, 7.145], [1.615, 8.083, 6.932], [2.292, 3.472, 12.755], [10.324, 5.912, 9.153], [4.222, 6.594, 6.426], [10.429, 0.439, 16.977], [10.006, 1.958, 11.65], [10.227, 4.294, 7.082], [6.672, 10.283, 8.46], [3.706, 8.924, 10.867], [0.893, 2.264, 14.815], [5.058, 1.201, 6.08], [1.916, 10.075, 14.274], [3.952, 9.093, 5.682], [10.045, 0.113, 9.583], [4.401, 7.62, 5.145], [2.312, 8.982, 5.723], [0.42, 6.954, 6.86], [2.085, 5.814, 10.514], [8.428, 6.353, 7.358], [4.434, 3.437, 9.546], [5.656, 6.439, 7.168], [0.391, 10.001, 11.965], [4.059, 3.789, 8.021], [3.503, 2.559, 12.105], [3.415, 2.579, 10.47], [7.325, 3.288, 9.293], [4.502, 2.638, 5.629], [7.608, 0.792, 7.561], [0.862, 3.185, 7.557], [8.03, 2.126, 8.432], [7.24, 9.696, 12.513], [5.604, 4.825, 14.704], [0.812, 4.955, 9.97], [9.959, 5.845, 7.599], [2.048, 3.235, 6.457], [8.349, 10.432, 11.566], [10.395, 0.1, 7.994], [6.856, 7.081, 9.373], [1.39, 3.783, 8.984], [3.802, 5.15, 5.825], [4.385, 9.859, 9.76], [3.322, 1.044, 12.574], [8.996, 0.065, 7.132], [10.281, 7.394, 11.49], [3.609, 5.971, 10.989], [0.916, 9.347, 7.733], [8.911, 8.088, 14.745], [5.872, 2.729, 9.757], [2.14, 8.676, 10.58], [6.688, 1.162, 6.245], [8.312, 3.642, 10.502], [2.917, 7.122, 7.341], [6.54, 5.993, 11.814], [7.81, 2.566, 17.054], [1.549, 3.556, 19.238], [4.467, 2.708, 19.486], [6.891, 0.166, 23.917], [6.802, 5.975, 15.967], [0.125, 3.655, 16.972], [8.821, 5.942, 22.277], [3.081, 4.297, 15.702], [4.763, 7.598, 17.931], [10.085, 3.902, 21.536], [7.935, 3.299, 12.955], [8.64, 4.25, 18.126], [8.401, 8.164, 18.282], [6.061, 7.682, 15.421], [1.533, 10.264, 17.992], [5.727, 6.073, 19.111], [0.36, 2.291, 20.524], [5.418, 5.742, 22.787], [1.768, 5.793, 17.5], [5.74, 2.209, 21.027], [4.926, 10.382, 17.318], [3.731, 9.333, 22.745], [5.76, 9.973, 19.099], [10.462, 5.829, 20.983], [7.757, 7.52, 21.571], [1.433, 0.679, 19.751], [4.86, 2.45, 16.237], [4.331, 10.472, 14.939], [6.803, 4.743, 23.761], [7.443, 9.777, 17.617], [0.523, 7.443, 22.041], [5.651, 9.784, 22.727], [2.764, 7.241, 18.594], [6.787, 8.196, 19.661], [7.565, 2.608, 21.827], [6.341, 6.054, 21.015], [3.469, 7.691, 14.769], [3.628, 7.629, 20.393], [2.143, 2.405, 21.662], [1.226, 8.447, 19.21], [2.895, 0.477, 21.49], [6.216, 7.813, 22.897], [10.118, 5.272, 19.004], [0.179, 6.066, 13.081], [8.839, 1.39, 14.854], [6.536, 0.198, 21.11], [4.777, 4.029, 21.764], [6.656, 1.333, 19.045], [3.664, 6.474, 23.289], [3.072, 4.023, 20.536], [3.861, 5.38, 19.213], [8.684, 0.882, 17.949], [8.699, 9.199, 22.188], [10.043, 0.734, 21.632], [2.669, 1.072, 16.993], [9.056, 2.329, 23.866], [9.41, 9.846, 19.161], [1.992, 5.568, 21.254], [4.611, 1.22, 22.313], [9.517, 3.176, 15.305], [8.476, 7.634, 16.251], [8.333, 0.858, 22.748], [4.058, 10.385, 19.982], [10.391, 9.228, 20.904], [8.457, 3.985, 22.962], [9.352, 2.429, 19.13], [9.053, 6.645, 13.95], [6.889, 4.102, 19.214], [2.614, 7.601, 22.045], [1.61, 9.532, 21.793], [5.818, 2.828, 17.958], [4.559, 8.685, 16.119], [5.516, 4.827, 17.164], [6.519, 8.643, 11.494], [2.519, 8.668, 17.002], [7.956, 8.969, 13.775], [3.243, 7.531, 13.289], [0.152, 0.332, 14.881], [1.596, 8.198, 15.089], [1.926, 2.752, 16.447], [1.242, 5.975, 14.78], [8.435, 4.763, 16.027], [7.2, 1.669, 13.84], [0.868, 4.607, 18.189], [6.338, 4.453, 12.862], [3.667, 4.65, 13.842], [4.455, 7.408, 10.576], [7.516, 6.232, 18.023], [2.022, 5.436, 15.999], [9.263, 7.454, 20.111], [10.281, 8.875, 14.942], [3.649, 6.137, 12.583], [4.678, 4.074, 15.938], [1.072, 3.08, 13.559], [1.639, 7.719, 12.967], [4.15, 0.949, 16.371]]}, "structure_after_r2SCAN": {"cell_angstrom": [10.5, 10.5, 29.0], "elements": "Si O O Si Si Si Si O O Si Si O Si O O O O O O Si O O Si O O O O Si O Si O Si O O O O O O Si O O O Si O Si O Si Si O Si O Si Si O O Si O O O O O O O Si O Si O O O O O O O O O O Hf O O O O O O Hf Hf O Hf Hf Hf Hf O Hf O O Hf Hf Hf O O O O O O Hf Hf O O O O O O O Hf O O Hf O O O O O Hf O Hf O O O O O O O Hf O Hf O Hf Hf O O O Hf O Hf Hf O O O O Be Mg Mg Mg O O Mg Be Mg Mg O O Be O O O Be Be O Be", "tags": "111001111100101010001101100110101000101010111000011100101001101101110101111211211211111112111211211121221121112122111221211122121221121121112211111111111111111111111111", "positions_angstrom": [[9.28, 3.325, 11.875], [4.535, 4.832, 10.229], [3.879, 8.975, 12.478], [3.596, 3.694, 6.473], [5.059, 10.08, 8.293], [6.335, 7.146, 10.867], [0.962, 8.399, 11.704], [6.298, 0.259, 12.966], [10.484, 4.527, 11.305], [3.429, 10.221, 13.625], [6.963, 6.134, 8.06], [6.933, 4.547, 8.351], [9.856, 0.322, 11.15], [4.485, 0.013, 5.083], [4.839, 3.195, 12.599], [4.47, 0.942, 7.597], [10.26, 3.817, 13.433], [0.477, 1.61, 7.74], [4.698, 9.013, 7.145], [1.615, 8.083, 6.932], [2.343, 3.37, 12.686], [10.328, 5.904, 9.152], [4.222, 6.594, 6.426], [10.529, 0.234, 16.856], [10.043, 1.885, 11.596], [10.227, 4.294, 7.082], [6.672, 10.283, 8.46], [3.728, 8.845, 10.841], [1.009, 2.097, 14.722], [5.058, 1.201, 6.08], [2.008, 9.906, 14.243], [3.952, 9.093, 5.682], [10.06, 0.07, 9.573], [4.401, 7.62, 5.145], [2.312, 8.982, 5.723], [0.42, 6.954, 6.86], [2.114, 5.798, 10.481], [8.428, 6.353, 7.358], [4.443, 3.368, 9.528], [5.656, 6.439, 7.168], [0.46, 9.932, 11.95], [4.059, 3.789, 8.021], [3.544, 2.442, 12.051], [3.435, 2.458, 10.41], [7.337, 3.289, 9.298], [4.502, 2.638, 5.629], [7.608, 0.792, 7.561], [0.862, 3.185, 7.557], [8.03, 2.126, 8.432], [7.281, 9.617, 12.516], [5.707, 4.624, 14.639], [0.824, 4.954, 9.971], [9.959, 5.845, 7.599], [2.048, 3.235, 6.457], [8.417, 10.304, 11.569], [10.395, 0.1, 7.994], [6.87, 7.089, 9.355], [1.39, 3.783, 8.984], [3.802, 5.15, 5.825], [4.389, 9.806, 9.744], [3.376, 0.937, 12.563], [8.996, 0.065, 7.132], [10.3, 7.324, 11.52], [3.642, 5.904, 10.96], [0.916, 9.347, 7.733], [8.936, 7.932, 14.682], [5.893, 2.689, 9.729], [2.162, 8.601, 10.561], [6.688, 1.162, 6.245], [8.339, 3.625, 10.498], [2.917, 7.122, 7.341], [6.566, 5.902, 11.747], [7.99, 2.321, 16.936], [1.691, 3.308, 19.172], [4.618, 2.452, 19.409], [7.047, -0.093, 23.844], [6.948, 5.738, 15.9], [0.282, 3.425, 16.921], [8.977, 5.683, 22.204], [3.182, 4.138, 15.631], [4.88, 7.382, 17.874], [10.241, 3.643, 21.463], [7.98, 3.196, 12.92], [8.773, 4.011, 18.076], [8.546, 7.912, 18.238], [6.188, 7.462, 15.42], [1.614, 10.029, 17.92], [5.856, 5.85, 19.055], [0.515, 2.038, 20.465], [5.574, 5.483, 22.714], [1.877, 5.567, 17.466], [5.893, 1.973, 20.964], [5.08, 10.191, 17.255], [3.887, 9.075, 22.672], [5.915, 9.728, 19.047], [10.617, 5.571, 20.927], [7.913, 7.261, 21.498], [1.578, 0.433, 19.672], [4.943, 2.25, 16.168], [4.432, 10.288, 14.892], [6.959, 4.485, 23.688], [7.581, 9.528, 17.593], [0.679, 7.184, 21.968], [5.807, 9.526, 22.654], [2.903, 7.001, 18.542], [6.933, 7.943, 19.61], [7.721, 2.35, 21.754], [6.506, 5.784, 20.938], [3.572, 7.52, 14.72], [3.819, 7.343, 20.334], [2.299, 2.146, 21.589], [1.393, 8.202, 19.172], [3.051, 0.218, 21.417], [6.372, 7.554, 22.824], [10.245, 5.02, 18.945], [0.194, 5.962, 13.097], [8.959, 1.198, 14.672], [6.692, -0.061, 21.037], [4.933, 3.77, 21.691], [6.823, 1.097, 18.963], [3.82, 6.215, 23.216], [3.228, 3.768, 20.458], [4.008, 5.12, 19.131], [8.808, 0.638, 17.92], [8.855, 8.941, 22.115], [10.199, 0.475, 21.559], [2.772, 0.831, 16.933], [9.212, 2.07, 23.794], [9.629, 9.586, 19.047], [2.148, 5.309, 21.182], [4.767, 0.961, 22.24], [9.63, 2.94, 15.289], [8.635, 7.46, 16.211], [8.489, 0.599, 22.675], [4.209, 10.125, 19.91], [10.551, 8.971, 20.85], [8.613, 3.726, 22.889], [9.487, 2.184, 19.076], [9.0, 6.469, 13.897], [7.023, 3.842, 19.135], [2.77, 7.342, 21.972], [1.766, 9.273, 21.72], [5.954, 2.579, 17.883], [4.679, 8.482, 16.079], [5.663, 4.582, 17.094], [6.532, 8.58, 11.498], [2.628, 8.451, 16.948], [7.946, 8.844, 13.775], [3.302, 7.393, 13.255], [0.231, 0.138, 14.766], [1.688, 8.026, 15.066], [2.072, 2.53, 16.359], [1.286, 5.845, 14.769], [8.586, 4.553, 15.976], [7.233, 1.59, 13.86], [1.0, 4.357, 18.139], [6.398, 4.338, 12.774], [3.774, 4.523, 13.796], [4.482, 7.336, 10.538], [7.64, 5.995, 17.952], [2.096, 5.248, 15.958], [9.419, 7.202, 20.046], [10.354, 8.662, 14.746], [3.718, 6.021, 12.548], [4.787, 3.882, 15.887], [1.131, 2.956, 13.491], [1.718, 7.585, 12.924], [4.258, 0.727, 16.327]]}, "run_times": ["melt and quench of 2 cells with the learned potential PET-MAD, 64 runs (168 atoms): 2,767 to 6,503 s each on 4 vCPUs (AMD EPYC, Intel Xeon).", "r²SCAN relaxation, 128 runs (168 atoms): 121 to 727 s each on 16 vCPUs (AMD EPYC, Intel Xeon).", "HSE06 single point, 4 runs (168 atoms): 395 to 955 s each on 16 vCPUs (AMD EPYC, Intel Xeon)."]}